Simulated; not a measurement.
{"formula": "La2ZnMnO6", "space_group": "C2/m", "property": "band gap", "method": {"name": "HSE06, without phonons or spin–orbit coupling", "program": "dft", "known_error": "In our tests on 44 magnetic insulators of 3d metals, HSE06 missed the measured gap, mostly an edge of absorption, by 0.7 eV on average, and was usually too wide."}, "notes": ["Whether the gap is direct is judged in the zone of the magnetic cell, which is twice as large as the crystal's primitive cell and folds its bands.", "Excitations within a partly filled d shell can absorb light far below this gap.", "The remaining notes are on the crystal's structure and ground state.", "r²SCAN+U can choose the wrong magnetic order, or give one to a crystal that really has none."], "structure": {"cell": {"a": 9.515, "b": 5.475, "c": 5.561, "beta": 125.34}, "sites": [["La", "4i", 0.2497, 0, 0.7436], ["Zn", "2a", 0, 0, 0], ["Mn", "2d", 0, 0.5, 0.5], ["O", "4i", 0.2608, 0, 0.185], ["O", "8j", 0.0417, 0.2579, 0.3035]], "relaxed_in": "r²SCAN+U (U = 1.7 eV on Mn)", "starting_structure": "a calculated one from the Alexandria database"}, "values": {"band_gap_eV": 3.46, "gap_type": "indirect", "least_direct_gap_eV": 3.59, "sizes_of_the_largest_moments_within_atomic_spheres_μB": {"Mn": 2.62}}, "ground_state": {"method": "r²SCAN+U", "program": "dft", "energy_above_hull_meV_per_atom": 0, "band_gap_eV": 2.35, "magnetic_order": "antiferromagnetic"}, "run_times": {"this_property": ["HSE06 single point (20 atoms, 32 k-points, spin-polarised): 28 s on 16 vCPUs (AMD EPYC)."]}}